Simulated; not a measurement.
{"formula": "NdCo3Ga2", "space_group": "P6/mmm", "property": "Bader charges", "method": {"name": "r²SCAN, with Bader's analysis of the density", "program": "our DFT code", "known_error": "In our tests on ten compounds of lanthanides with 4f in the core, our DFT code's charge on the lanthanide was 0.03 to 0.08 e higher than VASP's, and no other element's differed by more."}, "notes": ["Sites are numbered by element in the order of the structure's list, and are given only where an element's atoms differ by 0.05 e or more.", "A Bader charge is not an oxidation state: in a salt it's usually smaller, and in an alloy it also counts how the atoms share the space.", "Our own script averages the atoms' charges, and gives any maximum of the density on a bond between two like atoms of a non-metal or metalloid to those atoms.", "Electrons between the atoms, as in an electride, count as an atom's unless the density has a maximum there.", "The remaining notes are on the crystal's structure and ground state.", "Nd is calculated as trivalent, with its 4f electrons held in the core, so their moment and levels are left out. Its PAW file is pslibrary's, regenerated with an added f projector that was set by agreement with VASP.", "r²SCAN puts the magnetic metals Cr, Fe and Co too low in energy beside many of their compounds, so one that has been made can seem unstable, most of all where that element is among its competing phases.", "r²SCAN can give a metal moments that are too large, or that the real one lacks, and can choose the wrong order."], "caution": "The crystal's structure or ground state is in some doubt; see the notes after the results.", "values": {"mean_charges_e": {"Nd": 1.44, "Co": -0.37, "Ga": -0.16}, "charges_of_unlike_sites_e": {"Nd1": 1.35, "Nd2": 1.48, "Co1": -0.2, "Co2": -0.46}, "mean_basin_volumes_Å3": {"Nd": 18.7, "Co": 14.2, "Ga": 15.5}}, "structure": {"cell": {"a": 8.914, "c": 4.014}, "sites": [["Nd", "1a", 0, 0, 0], ["Nd", "2d", "1/3", "2/3", 0.5], ["Co", "3f", 0.5, 0, 0], ["Co", "6l", 0.1836, 0.3672, 0], ["Ga", "6k", 0.3064, 0, 0.5]], "relaxed_in": "r²SCAN", "starting_structure": "a calculated one from the Materials Project"}, "ground_state": {"method": "r²SCAN", "program": "our DFT code", "energy_above_hull_meV_per_atom": 145, "magnetic_order_without_4f_moments": "antiferromagnetic"}, "notes_on_the_results": {"notes": ["The remaining notes are on the crystal's structure and ground state.", "Another structure of this formula, one from the Materials Project in space group P6/mmm too but with its atoms arranged differently, lies 27 meV per atom below the crystal."]}, "run_times": {"this_property": ["Our DFT code, r²SCAN single point with Bader charges (36 atoms, 252 k-points, spin-polarised): 2.3 min on 16 vCPUs (AMD EPYC)."]}}